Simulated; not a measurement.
{"step": "CH3CO* → CH3* + CO*", "face": "Mo(321)", "about": "Part of a network of reactions for the thermal atomic layer deposition of Mo on itself. The slab was cut from the crystal at rev-vdW-DF2's lattice (a = 3.149 Å), and is 8.2 Å thick, with its lowest 45% of atoms held. It has narrow (110) terraces, between close-packed steps. In rev-vdW-DF2's tests of this slab with Cl, CO and an adatom, a finer k-mesh than the energies' moved an energy of adsorption by up to 0.02 eV (0.9%), a wider cell (where the site was the same) by 0.010 eV (0.5%), and more held layers by 0.007 eV (0.4%), where the percentages are of those energies' mean size.", "method": "Plane-wave PAW DFT in our DFT code. rev-vdW-DF2 made the structures and vibrations, from starts that learned potentials proposed, and r²SCAN+rVV10, optB88-vdW and RPBE are single points on those structures. optB88-vdW is close kin to rev-vdW-DF2, so their agreement shows little, and RPBE has no dispersion, so it binds large fragments too weakly. A star marks what is adsorbed. Each fragment is alone in its cell on a clean face, where a film that grows is crowded and rough. Energies are electronic, with no zero-point energy unless they say so. The slab is Mo66, with its lowest 30 atoms held, in a cell of 1.11 nm² by 25 Å, with a dipole correction. Its k-mesh is 2×2 shifted for structures and 3×3 for energies, which are extrapolated from a Gaussian smearing of 0.2 eV. Each energy had a search for lower electronic states. rev-vdW-DF2's also tested for a magnet, and the other methods have spin only where it found one. Wavenumbers are with the slab held still, so by the reduced mass the stretch of a bond to one of its atoms is too low, by up to about half where that atom is much the lighter. Reactants and products are each at their lowest found, and apart, from runs that aren't among those timed here. Atoms count as bonded within 1.22 times the sum of their covalent radii plus 0.1 Å, and hollows of different stacking aren't told apart.", "search": "The learned potential PET-MAD began 18 scans and 40 guesses with the bonds half made, and refined the lowest, which it also tried at 24 other places. Another learned potential climbed from 32 copies of the lowest tops. DFT tried 4 of the lowest paths, and a lower one may exist. Moves between sites and conformers are taken to be faster than the step. One calculator jumped between all these structures, which is the likely cause of any warning on its trajectory's energy.", "known_errors": ["Against 15 barriers of small molecules on Ru, Rh, Ir and NiAl, derived from measurements (three are those of functionals that match molecular beams, one of them RPBE), the mean absolute error was 0.41 eV (46% of the mean size) in rev-vdW-DF2, 0.50 (55%) in r²SCAN+rVV10, 0.35 (39%) in optB88-vdW and 0.16 (18%) in RPBE. On average rev-vdW-DF2 put the 7 from the gas 0.56 eV (77%) too low, the 5 splittings on the surface 0.29 eV (31%) too low and the 3 recombinations 0.28 eV (22%) too high. In rev-vdW-DF2, 29 differences between them of over 0.2 eV (0.87 on average) were 58% off, and 86% had the right sign. So rev-vdW-DF2 missed our pass mark (0.2 eV and 25%, with differences under 50% off and 85% right in sign). RPBE met it. Trends between faces are barely tested. No measured case had a halogen, a precursor or a large ligand, or was on Mo or a silicide.", "A random 162 steps were searched again on PET-MAD alone, about three times as hard and from another seed. In rev-vdW-DF2 its top was over 0.1 eV lower (about 14% of a typical barrier) in 24, and that much higher in 11. Only 10 of the lower ones were converged saddles that lead to the products, and those were at most 0.5 eV lower.", "As a test of the program alone, VASP made r²SCAN+rVV10 single points on the same structures for 1099 steps of smaller fragments without spin. Its barriers differed from our DFT code's by a mean 0.004 eV (0.6% of their mean size), and by at most 0.03."], "outcome": "The top is a saddle that was converged on DFT's forces, with a negative curvature along its mode. DFT relaxations from its two sides gave the structures before and after it. Those could stop at 0.05 eV/Å, so either may be a shelf and no true minimum.", "top_above_the_reactants_eV": {"rev-vdW-DF2": 1.27, "r²SCAN+rVV10": 1.35, "optB88-vdW": 1.24, "RPBE": 1.12, "range": "0.23 eV, 18% of their mean size (0.11 eV without RPBE)"}, "reaction_energy_eV": {"rev-vdW-DF2": -0.41, "r²SCAN+rVV10": -0.48, "optB88-vdW": -0.37, "RPBE": -0.38, "range": "0.11 eV, 27% of their mean size (0.11 eV without RPBE)", "signs": "agree"}, "rates": {"about": "By transition-state theory, at kT/h over the highest in free energy of the top and the two sides, with no tunnelling, diffusion or count of equivalent paths. Where two fragments meet, a constant is per site, and is to be multiplied by both coverages. The adsorbate's atoms vibrate harmonically on a rigid slab, with imaginary modes and those under 50 cm⁻¹ raised to that, which understates the entropy of what is loosely bound.", "°C": [200, 300, 400], "forward": {"rev-vdW-DF2_zero_point_change_to_the_top_eV": -0.07, "rev-vdW-DF2_prefactor_over_the_top_at_300_°C_per_s": "2.0e+13", "log10_rate_constant_per_s": {"rev-vdW-DF2": [0.4, 2.7, 4.4], "r²SCAN+rVV10": [-0.4, 2.0, 3.8], "optB88-vdW": [0.7, 3.0, 4.6], "RPBE": [2.0, 4.0, 5.5], "range": [2.4, 2.0, 1.7], "range_without_RPBE": [1.1, 1.0, 0.8]}}, "backward": {"rev-vdW-DF2_zero_point_change_to_the_top_eV": 0.06, "rev-vdW-DF2_prefactor_over_the_top_at_300_°C_per_s": "7.9e+12", "log10_rate_constant_per_s": {"rev-vdW-DF2": [-5.7, -2.4, -0.2], "r²SCAN+rVV10": [-7.3, -3.8, -1.3], "optB88-vdW": [-5.0, -1.8, 0.3], "RPBE": [-3.8, -0.9, 1.2], "range": [3.5, 2.9, 2.5], "range_without_RPBE": [2.3, 2.0, 1.6]}}}, "in_rev-vdW-DF2": {"apart": {"CH3CO*": "C to 3 Mo; O to 2 Mo", "CH3*": "C to 2 Mo", "CO*": "C to 4 Mo; O to 1 Mo"}, "along_the_path": {"before": {"eV_against_the_top_on_the_structures_mesh": -0.85, "parting_C1–C5_Å": 1.51, "bonded": "C to 2 Mo; O to 1 Mo"}, "top": {"eV_against_the_top_on_the_structures_mesh": 0.0, "parting_C1–C5_Å": 2.04, "bonded": "C to 1 Mo; C to 2 Mo; O to 1 Mo"}, "after": {"eV_against_the_top_on_the_structures_mesh": -1.34, "parting_C1–C5_Å": 3.13, "bonded": "C to 2 Mo (×2); O to 1 Mo"}}, "at_the_top": {"bonds_to_the_slab_Å": {"C1–Mo(s)": [2.43], "C5–Mo(s)": [1.95, 2.25], "O6–Mo(s)": [2.3]}, "own_bonds_Å": {"C1–H2": 1.09, "C1–H3": 1.1, "C1–H4": 1.1, "C5–O6": 1.23}, "bader_charge_e": -0.88, "bader_charges_e": {"C1": -0.24, "H2": 0.03, "H3": 0.02, "H4": 0.02, "C5": 0.42, "O6": -1.13}, "work_function_eV": {"clean": 4.45, "with_it": 4.63}, "d_band_centre_of_the_bonded_atoms_when_clean_eV": -0.15, "largest_move_of_a_slab_atom_Å": 0.16, "wavenumbers_cm-1": "354i 71 88 117 199 318 329 389 485 714 757 1132 1379 1386 1546 2933 3025 3069", "structure_Å": "C1 0.00 0.00 2.20; H2 1.09 0.03 2.25; H3 -0.37 0.98 1.86; H4 -0.44 -0.25 3.17; C5 -0.14 -1.95 1.63; O6 0.57 -2.70 2.29; Mo(s) -0.90 -0.94 0.15; Mo(s) 1.17 -2.94 0.09"}}, "run_times": ["a search for a fragment's poses with the learned potential PET-MAD (72 atoms): 289 s on 16 vCPUs (AMD EPYC).", "a search for a step's saddles with the learned potential PET-MAD (72 atoms): 608 s on 16 vCPUs (AMD EPYC).", "rev-vdW-DF2 search for a saddle and its ends in our DFT code, with the learned potential PET-MAD choosing the steps, 2 runs (72 atoms): 364 to 2,100 s each on 16 vCPUs (AMD EPYC, Intel Xeon).", "rev-vdW-DF2 relaxation of a slab in our DFT code (66 atoms): 29 s on 16 vCPUs (AMD EPYC).", "rev-vdW-DF2 single point on a slab in our DFT code, with a search for lower electronic states, 3 runs (66 to 72 atoms): 16 to 448 s each on 16 vCPUs (AMD EPYC, Intel Xeon).", "r²SCAN+rVV10 single point on a slab in our DFT code, with a search for lower electronic states, 2 runs (66 to 72 atoms): 117 to 195 s each on 16 vCPUs (AMD EPYC).", "optB88-vdW single point on a slab in our DFT code, with a search for lower electronic states, 2 runs (66 to 72 atoms): 36 to 55 s each on 16 vCPUs (AMD EPYC).", "RPBE single point on a slab in our DFT code, with a search for lower electronic states, 2 runs (66 to 72 atoms): 34 to 61 s each on 16 vCPUs (AMD EPYC, Intel Xeon).", "searches for saddles and their ends with a learned potential, and not DFT (72 atoms): 41 s on one shared H100.", "rev-vdW-DF2 force constants of an adsorbate by finite differences in our DFT code (72 atoms): 516 s on 16 vCPUs (AMD EPYC)."]}